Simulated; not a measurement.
{"formula": "Sc4Zr3O12", "space_group": "P-1", "property": "band gap under pressure", "method": {"name": "r²SCAN, from cells of slightly less and more volume with the shape and atoms relaxed, at 0 K", "program": "dft", "known_error": "In our tests of r²SCAN on nine mostly stiff crystals without moments, the gap's dE/d ln V was on average 1.0 eV from the measured one and its dE/dP 7 meV per GPa, though a soft crystal's error per GPa can be many times that."}, "notes": ["The remaining notes are on the crystal's structure and ground state.", "The gap in r²SCAN is typically 20 to 30% too narrow, by our tests."], "values": {"gap_slope_with_pressure_meV_per_GPa": 10.1, "gap_slope_with_log_volume_eV": -1.95, "least_direct_gap_slope_with_log_volume_eV": -2.73, "hydrostatic_bulk_modulus_GPa": 193}, "structure": {"cell": {"a": 6.165, "b": 6.194, "c": 12.251, "alpha": 99.39, "beta": 99.42, "gamma": 99.76}, "sites": [["Sc", "2i", 0.1051, 0.3227, 0.3192], ["Sc", "2i", 0.1071, 0.316, 0.821], ["Sc", "2i", 0.1778, 0.8586, 0.9456], ["Sc", "2i", 0.3626, 0.3954, 0.5938], ["Zr", "2i", 0.1855, 0.8587, 0.4435], ["Zr", "2i", 0.3605, 0.3882, 0.0946], ["Zr", "2i", 0.4937, 0.9958, 0.7513], ["O", "2i", 0.0744, 0.1766, 0.4599], ["O", "2i", 0.0807, 0.4291, 0.1596], ["O", "2i", 0.078, 0.4167, 0.659], ["O", "2i", 0.0834, 0.1807, 0.9618], ["O", "2i", 0.176, 0.8991, 0.7785], ["O", "2i", 0.1806, 0.9059, 0.2806], ["O", "2i", 0.3216, 0.5825, 0.4637], ["O", "2i", 0.3227, 0.5817, 0.9637], ["O", "2i", 0.4047, 0.0599, 0.0881], ["O", "2i", 0.4131, 0.0604, 0.5883], ["O", "2i", 0.4364, 0.326, 0.2886], ["O", "2i", 0.4405, 0.317, 0.7994]], "relaxed_in": "r²SCAN", "starting_structure": "a calculated one from the Materials Project"}, "ground_state": {"method": "r²SCAN", "program": "dft", "energy_above_hull_meV_per_atom": 20, "band_gap_eV": 4.63, "magnetic_order": "none"}, "notes_on_the_results": {"notes": ["With 2% less and more volume (steps of 0.02 in ln V), and the shape and atoms relaxed, the pressure changes by +4.02 and −3.68 GPa, which is a bulk modulus of 193 GPa. Each 1% of volume changes a by 0.37%, b by 0.32% and c by 0.31%, and the angles too.", "The r²SCAN gap changes by +38 meV when squeezed and by −40 meV when stretched, so dE/d ln V is −1.95 eV and dE/dP is 10.1 meV per GPa.", "The least direct gap changes by +52 meV when squeezed and by −57 meV when stretched, so its dE/d ln V is −2.73 eV and its dE/dP is 14.2 meV per GPa."]}, "run_times": {"this_property": ["r²SCAN relaxation in a fixed cell, 9 runs (38 atoms, 100 k-points): from 35 s (1 step) to 85 s (6 steps) on 16 vCPUs (AMD EPYC), summing to 11 min.", "r²SCAN single point with band energies, 3 runs (38 atoms, 24 k-points): from 20 s (bands at 51 k-points) to 23 s (bands at 61 k-points) on 16 vCPUs (AMD EPYC), summing to 64 s.", "Together these used 3.2 vCPU-hours."]}}